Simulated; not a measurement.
{"formula": "CsRe3O6F10", "space_group": "P-1", "property": "band gap", "method": {"name": "HSE06, without phonons or spin–orbit coupling, but for the values that name the coupling", "program": "dft"}, "notes": ["The change that spin–orbit coupling makes to the gap is from HSE06 made self-consistent with it.", "HSE06's band edges weren't searched for again with the coupling, so its gap with that may really be narrower.", "Coordinates of k are in the reciprocal axes of the conventional cell."], "caution": "The crystal's structure or ground state is in some doubt; see the notes after the results.", "values": {"band_gap_eV": 4.98, "gap_type": "direct", "valence_top_at": "zone-boundary point k = (0, 0.5, −0.5)", "conduction_bottom_at": "zone-boundary point k = (0, 0.5, −0.5)", "least_direct_gap_eV": 4.98, "band_gap_with_spin_orbit_eV": 4.87, "gap_type_with_spin_orbit": "indirect, but nearly direct", "least_direct_gap_with_spin_orbit_eV": 4.88}, "structure": {"cell": {"a": 7.232, "b": 9.897, "c": 10.389, "alpha": 114.91, "beta": 90.87, "gamma": 93.16}, "sites": [["Cs", "2i", 0.1884, 0.2106, 0.1201], ["Re", "2i", 0.2389, 0.4777, 0.6703], ["Re", "2i", 0.2605, 0.7216, 0.1175], ["Re", "2i", 0.2821, 0.8699, 0.6384], ["O", "2i", 0.2256, 0.4113, 0.4924], ["O", "2i", 0.2665, 0.8322, 0.2919], ["O", "2i", 0.2955, 0.3294, 0.697], ["O", "2i", 0.3132, 0.5544, 0.1108], ["O", "2i", 0.3549, 0.0186, 0.6111], ["O", "2i", 0.3843, 0.7276, 0.5108], ["F", "2i", 0.006, 0.6736, 0.0907], ["F", "2i", 0.0131, 0.5347, 0.3023], ["F", "2i", 0.0517, 0.8301, 0.5448], ["F", "2i", 0.1357, 0.9668, 0.8023], ["F", "2i", 0.1693, 0.6865, 0.6914], ["F", "2i", 0.1957, 0.8701, 0.0525], ["F", "2i", 0.2389, 0.6017, 0.8871], ["F", "2i", 0.4581, 0.8912, 0.7804], ["F", "2i", 0.4739, 0.5723, 0.6994], ["F", "2i", 0.5023, 0.2285, 0.9227]], "relaxed_in": "r²SCAN", "starting_structure": "a calculated one from the Materials Project"}, "ground_state": {"method": "r²SCAN", "program": "dft", "energy_above_hull_meV_per_atom": 0, "band_gap_eV": 3.73, "band_gap_with_spin_orbit_eV": 3.62, "magnetic_order": "none"}, "notes_on_the_results": {"notes": ["The conduction bands are as low at the zone-boundary point k = (0.5, 0, 0), to within 0.01 eV.", "The remaining notes are on the crystal's structure and ground state.", "The ground state's band edges weren't searched for again with spin–orbit coupling, so its gap with that may be too wide."], "on_the_method": {"known_error": "In our tests on 35 oxides of early transition metals to which it gave over 4 eV, HSE06's gap was always wider than the measured one, mostly an edge of absorption, by 1.0 eV on average."}}, "run_times": {"this_property": ["HSE06 single point with band energies, 2 runs (40 atoms): 26 s (8 k-points, bands at 1 k-point) and 32 s (12 k-points, bands at 7 k-points) on 32 vCPUs.", "HSE06+SOC single point with band energies (40 atoms, 8 k-points, bands at 1 k-point): 3.1 min on 32 vCPUs (Intel Xeon).", "Together these used 2.2 vCPU-hours."]}}